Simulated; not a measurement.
{"formula": "HfNi9Zn2", "space_group": "P4/mmm", "property": "orbital make-up of the electronic states", "method": {"name": "r²SCAN, with Löwdin's projections of the states", "program": "our DFT code", "known_error": "In our tests on 61 crystals, our DFT code and VASP agreed within 0.05 eV on a centre and 1 point on a share nine times in ten, but another choice of orbitals often changes a share by 10 to 60% of itself, and typically moves a centre by 0.1 eV, or by 0.3 for an early metal's d and 0.7 for a metal's p."}, "notes": ["Our DFT code projects the states on free atoms' orbitals, made orthogonal by Löwdin's method, and our own script averages over energy, so counts and shares are approximate.", "A shell's centre is the mean energy of the middle 80% of its filled states, over all its element's atoms, and its marks are the means around their 10% and 90% points. Its count includes its share of the bonds, so a formally empty shell has one too.", "In our tests against measurement (in arXiv:1505.05245 and arXiv:2007.11150), r²SCAN put the d states of Zn and Cd 1.6 to 3.2 eV too high.", "Energies are from the Fermi level, and states are counted down to −12 eV, or −17 for Hf 5d and Zn 3d. A shell may have gaps between its marks, so its centre is a mean and needn't be a level. Weight in a distant band can pull a mark far out, and the centre too.", "Densities of states are of both spins, and are converged to about 5%, except beside narrow peaks and in dips. Those at the Fermi level are averaged over about 0.1 eV, so beside a steep edge they take in its tail.", "The rest of the states lies in shells that aren't named, such as most elements' outer s, or in no orbital, as between the atoms. Most metals' empty p shells aren't projected on, so their neighbours' counts and shares take in part of that weight.", "These states are calculated without spin–orbit coupling, which would split Hf 5d.", "The remaining notes are on the crystal's structure and ground state.", "r²SCAN can give a metal moments that are too large, or that the real one lacks, and can choose the wrong order."], "caution": "The crystal's structure or ground state is in some doubt; see the notes after the results.", "values": {"filled_shells": {"Hf 5d": {"electrons_per_atom": 3.3, "centre_eV": -3.13, "lower_mark_eV": -5.0, "upper_mark_eV": -1.0}, "Ni 3d": {"electrons_per_atom": 8.9, "centre_eV": -1.89, "lower_mark_eV": -3.6, "upper_mark_eV": -0.6}, "Zn 3d": {"electrons_per_atom": 10.0, "centre_eV": -7.17, "lower_mark_eV": -7.4, "upper_mark_eV": -6.4}}, "states_at_the_fermi_level_per_eV_per_atom": 0.6, "mean_states_per_eV_per_atom_in_ranges_from_the_fermi_level": {"−1.5 to 0 eV": 2.0, "−0.3 to 0 eV": 0.74, "0 to 0.3 eV": 0.57, "0 to 1.5 eV": 0.4}, "shares_at_the_fermi_level_percent": {"Ni 3d": 80, "Hf 5d": 3, "Zn 3d": 1, "the rest": 16}, "states_at_the_fermi_level_per_eV_per_atom_of_its_element": {"Hf 5d": 0.24, "Ni 3d": 0.64, "Zn 3d": 0.019}}, "structure": {"cell": {"a": 3.615, "c": 10.611}, "sites": [["Hf", "1a", 0, 0, 0], ["Ni", "1c", 0.5, 0.5, 0], ["Ni", "2e", 0, 0.5, 0.5], ["Ni", "2h", 0.5, 0.5, 0.3376], ["Ni", "4i", 0, 0.5, 0.178], ["Zn", "2g", 0, 0, 0.3401]], "relaxed_in": "r²SCAN", "starting_structure": "a calculated one from the Alexandria database"}, "ground_state": {"method": "r²SCAN", "program": "our DFT code", "energy_above_hull_meV_per_atom": 22, "magnetic_order": "ferromagnetic", "kind_of_order_is_decided_in_this_method": false}, "notes_on_the_results": {"notes": ["Within 1.5 eV of the Fermi level the density of states, per eV and atom and averaged over about 0.1 eV, is highest (2.81) at −1.25 eV. Within 1.5 eV of the Fermi level it is lowest (0.18) at +0.75 eV.", "The remaining notes are on the crystal's structure and ground state.", "The magnetic order is undecided, since the lowest states are too close to rank with confidence."]}, "run_times": {"this_property": ["Our DFT code, r²SCAN single point with density of states (12 atoms, 400 k-points, 2,268-point k-mesh for the density of states, spin-polarised): 1.8 min on 16 vCPUs (Intel Xeon)."]}}